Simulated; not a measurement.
{"material": "amorphous SiO₂/largely crystalline HfO₂ with an oxide layer of Ba, at 10.9×10¹⁴ cations/cm²", "family": "thinner and thicker dipole layers between amorphous silica and largely crystalline hafnia", "design": {"dopant": "Ba", "codopant": null, "share": 50, "cations": 12}, "added_cations_1e14_per_cm2": {"Ba": 10.88}, "method": "Learned potentials made this structure. NEP89 quenched the two films, and PET-MAD relaxed them, and then, with every mass set to 25 u, melted the middle of the stack at 5000 K, held it at 3200 K for 4.5 ps, cooled it to 1400 K in 9 ps and then to 100 K, and relaxed it. r²SCAN at 500 eV (PAW, Γ point, dipole correction) then relaxed it for up to 12 steps, towards 0.12 eV/Å. Atoms tagged 0 stayed where the potentials put them, and those tagged 2 moved as one body. The undoped stacks' and crystalline oxides' values were calculated beforehand in the DFT code, with the same PAW files. A threshold shift is the vacuum step of a blank, which is the same stack with a layer of HfO₂, less this stack's. The blank's layer has as many cations as this one. What HSE06 adds to the blank is taken from a blank with eight. No cell was tested for whether bonds still join the silica to the hafnia.", "check_against_measurements": "At this dose the method failed its check. With La, Al and Y, mean shifts from the blank were 0.37 V off, where predicting no shift gives 0.29, though the three came out in the measured order. From the stack with no layer, which wasn't the check's zero, they were 0.20 V off. The measured values were interpolated or scaled from other doses, and the other elements and quantities are unchecked at this one. No measured shift was compared for Ba.", "limits": "There is no silicon channel, gate metal or fixed charge, and the layer was put at the interface by hand. The potentials have no explicit long-range electrostatics. PET-MAD's energies favour large dipoles more than r²SCAN's do, so it probably exaggerates differences between layers. The slab's free faces can set its gap. The melt's height is fixed by an assumed volume for each oxide, which the added thickness mostly repeats.", "note": "This is one small glass. Its step scatters from glass to glass by 0.6 to 1.2 V, depending on the layer, so only the mean of many is a prediction. A state's shares are as the DFT code divides it among the atoms, and another division would give other shares.", "zero_of_the_shifts": "The blank only adds HfO₂ to HfO₂, which should shift nothing, yet its vacuum step lies 0.41 ± 0.05 V from that of the stack with no layer, for an unknown cause. So the zero of these shifts is unsure by about that much, and those from the blank were mostly more negative than the measured ones.", "threshold_shift_of_all_cells_V": {"mean": -1.905, "standard_error": 0.092, "cells": 128, "mean_from_the_stack_with_no_layer": -1.495}, "r2SCAN": {"vacuum_step_hafnia_less_silica_eV": -0.988, "slab_gap_eV": 3.532, "highest_filled_state_shares": {"Si": 0.0, "O": 0.88, "Hf": 0.0, "Ba": 0.12}, "lowest_empty_state_shares": {"Si": 0.03, "O": 0.56, "Hf": 0.05, "Ba": 0.36}, "threshold_shift_V": -0.941, "largest_force_left_eV_per_angstrom": 0.096, "dopants": {"Ba": {"effective_coordination_number": 5.29, "oxygen_bond_angstrom": 2.697, "share_of_its_oxygens_on_Si": 0.49, "share_of_its_oxygens_on_Hf": 0.49}}, "Si_O_Si_bridges": 42, "oxygens_on_one_Si": 12, "O_O_bonds": 0}, "structure_from_the_learned_potentials": {"cell_angstrom": [10.5, 10.5, 31.0], "elements": "Si Si O O Si O O Si O Si Si Si O O O O Si Si O O O O Si O O O O O Si O Si O O O O O Si O Si O Si O O O O O O O O O Si O Si Si Si Si O Si O O O O O Si Si O O O O O O Si O Hf O Hf O O O O O O O O O Hf O Hf Hf O O O O O O Hf Hf O Hf Hf O O O O O O Hf Hf O Hf Hf Hf O O Hf O Hf O O Hf O Hf O O Hf Hf O Hf O O O O O O Hf O O O O Hf O Hf O O O O O Ba Ba O Ba O O Ba O Ba O O Ba Ba O Ba O Ba O Ba Ba Ba", "tags": "011000010001101000101101010110100101011010111000000101110001111011010101222121111121211212211212111121122221112122212222222212112221112211221111111111111111111111111111", "positions_angstrom": [[4.136, 7.156, 6.241], [7.07, 0.528, 11.07], [8.67, 6.212, 13.104], [8.192, 3.64, 8.559], [0.783, 10.255, 5.893], [3.46, 0.611, 8.925], [5.888, 6.121, 8.46], [8.098, 4.734, 12.759], [10.328, 5.417, 7.838], [1.398, 2.364, 6.386], [1.23, 7.497, 5.812], [10.368, 4.7, 17.171], [0.074, 9.672, 10.766], [1.045, 3.868, 5.962], [1.993, 3.411, 9.298], [9.166, 0.664, 8.758], [3.33, 0.616, 7.317], [4.938, 7.411, 8.856], [6.55, 4.687, 13.186], [4.761, 0.127, 6.778], [5.644, 0.4, 10.309], [2.434, 6.983, 12.134], [5.347, 4.935, 7.437], [1.319, 1.193, 10.417], [4.253, 4.158, 8.346], [10.265, 4.018, 15.616], [7.31, 9.97, 6.994], [3.252, 5.04, 10.718], [9.411, 9.601, 9.692], [4.71, 5.647, 6.122], [8.503, 3.269, 10.107], [0.608, 2.029, 7.767], [0.932, 1.259, 5.257], [10.088, 3.002, 10.136], [3.703, 7.352, 7.8], [4.349, 2.673, 10.416], [5.804, 9.42, 7.062], [1.273, 10.388, 12.95], [1.848, 5.724, 11.239], [8.168, 1.87, 6.612], [0.823, 2.312, 9.374], [9.794, 10.191, 6.489], [8.986, 3.49, 13.405], [7.7, 1.974, 10.662], [4.476, 7.343, 10.368], [0.265, 6.257, 5.368], [1.03, 7.616, 7.441], [5.348, 8.243, 5.994], [2.071, 10.156, 6.911], [5.714, 8.797, 8.566], [7.937, 3.423, 6.986], [3.372, 0.741, 11.741], [8.584, 0.428, 7.236], [1.545, 10.309, 11.356], [3.484, 3.822, 9.698], [3.514, 8.055, 11.526], [6.418, 3.913, 6.809], [10.377, 4.962, 6.275], [2.784, 7.264, 5.384], [8.177, 4.527, 11.092], [2.565, 9.122, 10.781], [1.037, 6.359, 9.945], [1.039, 4.841, 12.254], [0.256, 6.779, 8.606], [4.155, 1.04, 10.367], [7.972, 9.699, 10.526], [2.973, 2.084, 6.688], [9.589, 8.035, 9.038], [0.846, 8.879, 5.042], [4.629, 8.39, 12.605], [8.918, 4.305, 6.031], [9.057, 3.048, 14.993], [3.55, 0.312, 25.894], [10.17, 7.31, 24.431], [6.036, 2.06, 24.131], [8.82, 5.75, 21.726], [6.033, 5.559, 24.138], [9.91, 5.503, 20.165], [7.253, 8.103, 16.268], [7.071, 2.365, 20.702], [4.762, 7.263, 22.33], [6.47, 0.077, 18.724], [0.784, 9.058, 24.138], [2.158, 5.103, 19.9], [0.782, 5.56, 24.144], [3.487, 8.988, 21.882], [10.058, 0.37, 22.304], [2.257, 2.061, 25.523], [5.918, 9.189, 17.248], [8.798, 3.809, 25.899], [8.759, 2.065, 23.935], [7.018, 5.235, 20.943], [10.006, 7.322, 22.37], [3.512, 2.067, 23.939], [4.525, 1.985, 20.226], [10.169, 3.81, 24.428], [3.178, 2.11, 21.791], [0.827, 5.995, 17.009], [0.657, 3.892, 20.309], [8.718, 1.89, 21.799], [6.034, 9.059, 24.135], [4.09, 8.662, 16.772], [9.629, 3.776, 22.15], [3.51, 9.058, 23.942], [3.548, 3.809, 25.897], [8.756, 5.559, 23.942], [2.256, 5.558, 25.527], [5.897, 0.444, 20.592], [10.021, 9.307, 20.071], [9.066, 9.056, 21.785], [2.255, 9.058, 25.526], [0.804, 0.415, 20.117], [8.798, 0.312, 25.889], [8.797, 7.31, 25.901], [7.504, 9.058, 25.523], [7.752, 7.632, 21.234], [10.172, 0.31, 24.422], [6.357, 3.808, 25.948], [3.507, 5.559, 23.941], [7.506, 2.061, 25.519], [3.547, 7.309, 25.896], [4.922, 0.31, 24.424], [6.359, 0.312, 25.949], [1.107, 3.808, 25.955], [3.127, 5.551, 21.67], [7.504, 5.558, 25.526], [4.573, 5.658, 20.2], [5.668, 3.849, 20.3], [1.109, 0.311, 25.949], [1.107, 7.312, 25.958], [6.356, 7.31, 25.951], [3.188, 1.904, 15.147], [4.676, 0.395, 22.324], [0.472, 3.564, 18.176], [4.919, 3.809, 24.423], [8.758, 9.056, 23.94], [4.552, 3.783, 22.148], [2.247, 0.072, 21.524], [0.784, 2.062, 24.135], [4.919, 7.308, 24.425], [9.819, 1.921, 20.126], [5.94, 7.15, 20.522], [5.73, 3.712, 18.348], [1.57, 0.011, 18.408], [7.584, 0.041, 21.63], [7.607, 3.259, 15.652], [10.274, 8.614, 15.761], [7.941, 2.2, 18.006], [3.197, 2.472, 17.811], [6.107, 0.103, 15.815], [0.438, 6.605, 14.336], [1.96, 3.844, 22.075], [1.909, 2.202, 20.166], [9.247, 7.698, 18.001], [4.907, 9.065, 20.429], [5.713, 2.404, 13.991], [6.241, 7.461, 18.623], [8.842, 5.115, 17.516], [2.546, 7.342, 18.471], [1.528, 2.512, 13.178], [2.402, 7.459, 21.272], [1.044, 0.133, 15.945], [9.554, 1.528, 15.158], [6.557, 5.591, 16.55], [6.879, 0.398, 12.645], [6.855, 7.348, 11.662], [4.018, 9.964, 14.417], [8.263, 9.718, 14.555]]}, "structure_after_r2SCAN": {"cell_angstrom": [10.5, 10.5, 31.0], "elements": "Si Si O O Si O O Si O Si Si Si O O O O Si Si O O O O Si O O O O O Si O Si O O O O O Si O Si O Si O O O O O O O O O Si O Si Si Si Si O Si O O O O O Si Si O O O O O O Si O Hf O Hf O O O O O O O O O Hf O Hf Hf O O O O O O Hf Hf O Hf Hf O O O O O O Hf Hf O Hf Hf Hf O O Hf O Hf O O Hf O Hf O O Hf Hf O Hf O O O O O O Hf O O O O Hf O Hf O O O O O Ba Ba O Ba O O Ba O Ba O O Ba Ba O Ba O Ba O Ba Ba Ba", "tags": "011000010001101000101101010110100101011010111000000101110001111011010101222121111121211212211212111121122221112122212222222212112221112211221111111111111111111111111111", "positions_angstrom": [[4.136, 7.156, 6.241], [7.081, 0.596, 11.024], [8.975, 6.447, 12.846], [8.192, 3.64, 8.559], [0.783, 10.255, 5.893], [3.46, 0.611, 8.925], [5.888, 6.121, 8.46], [8.336, 4.99, 12.61], [10.328, 5.417, 7.838], [1.398, 2.364, 6.386], [1.23, 7.497, 5.812], [10.664, 5.104, 16.851], [0.079, 9.72, 10.779], [1.045, 3.868, 5.962], [1.997, 3.441, 9.28], [9.166, 0.664, 8.758], [3.33, 0.616, 7.317], [4.938, 7.411, 8.856], [6.813, 5.102, 13.169], [4.761, 0.127, 6.778], [5.706, 0.488, 10.176], [2.444, 6.996, 12.09], [5.347, 4.935, 7.437], [1.349, 1.218, 10.393], [4.253, 4.158, 8.346], [10.577, 4.409, 15.3], [7.31, 9.97, 6.994], [3.279, 5.057, 10.717], [9.424, 9.617, 9.697], [4.71, 5.647, 6.122], [8.537, 3.328, 10.1], [0.608, 2.029, 7.767], [0.932, 1.259, 5.257], [10.11, 3.024, 10.132], [3.703, 7.352, 7.8], [4.339, 2.696, 10.428], [5.804, 9.42, 7.062], [1.336, 10.423, 12.924], [1.861, 5.742, 11.202], [8.168, 1.87, 6.612], [0.834, 2.336, 9.366], [9.794, 10.191, 6.489], [9.142, 3.677, 13.206], [7.736, 2.055, 10.722], [4.5, 7.382, 10.378], [0.265, 6.257, 5.368], [1.03, 7.616, 7.441], [5.348, 8.243, 5.994], [2.071, 10.156, 6.911], [5.714, 8.797, 8.566], [7.937, 3.423, 6.986], [3.418, 0.694, 11.655], [8.584, 0.428, 7.236], [1.582, 10.338, 11.328], [3.484, 3.841, 9.694], [3.5, 8.086, 11.504], [6.418, 3.913, 6.809], [10.377, 4.962, 6.275], [2.784, 7.264, 5.384], [8.219, 4.65, 10.982], [2.54, 9.117, 10.726], [1.082, 6.371, 9.906], [1.036, 4.88, 12.205], [0.256, 6.779, 8.606], [4.199, 1.067, 10.309], [7.994, 9.763, 10.543], [2.973, 2.084, 6.688], [9.608, 8.056, 9.046], [0.846, 8.879, 5.042], [4.546, 8.414, 12.644], [8.918, 4.305, 6.031], [9.4, 3.353, 14.799], [3.712, 0.712, 25.54], [10.331, 7.71, 24.076], [6.198, 2.46, 23.776], [8.986, 6.15, 21.363], [6.195, 5.959, 23.783], [10.081, 5.896, 19.812], [7.35, 8.473, 15.801], [7.246, 2.754, 20.348], [4.958, 7.668, 21.971], [6.773, 0.338, 18.478], [0.946, 9.458, 23.784], [2.326, 5.489, 19.575], [0.944, 5.961, 23.789], [3.662, 9.376, 21.535], [10.23, 0.766, 21.951], [2.418, 2.461, 25.168], [6.138, 9.586, 16.918], [8.96, 4.209, 25.545], [8.921, 2.465, 23.58], [7.184, 5.643, 20.578], [10.139, 7.727, 22.018], [3.674, 2.467, 23.584], [4.705, 2.374, 19.861], [10.331, 4.21, 24.073], [3.364, 2.5, 21.441], [1.231, 6.311, 16.7], [0.822, 4.274, 19.995], [8.886, 2.287, 21.451], [6.196, 9.459, 23.781], [4.263, 9.266, 16.433], [9.803, 4.179, 21.797], [3.672, 9.458, 23.587], [3.709, 4.209, 25.542], [8.918, 5.959, 23.588], [2.417, 5.959, 25.173], [6.076, 0.835, 20.263], [10.138, 9.746, 19.744], [9.19, 9.457, 21.44], [2.417, 9.458, 25.171], [0.99, 0.787, 19.861], [8.96, 0.712, 25.535], [8.958, 7.71, 25.546], [7.666, 9.458, 25.169], [7.951, 8.033, 20.748], [10.334, 0.71, 24.068], [6.519, 4.208, 25.594], [3.669, 5.959, 23.586], [7.668, 2.461, 25.165], [3.709, 7.709, 25.541], [5.084, 0.71, 24.07], [6.521, 0.712, 25.594], [1.269, 4.208, 25.6], [3.307, 5.928, 21.319], [7.666, 5.958, 25.171], [4.741, 6.049, 19.824], [5.854, 4.242, 19.927], [1.271, 0.711, 25.594], [1.268, 7.712, 25.604], [6.518, 7.71, 25.597], [3.514, 2.323, 14.907], [4.857, 0.786, 21.975], [0.65, 3.939, 17.88], [5.08, 4.209, 24.069], [8.92, 9.456, 23.586], [4.732, 4.185, 21.783], [2.422, 0.48, 21.263], [0.946, 2.462, 23.781], [5.081, 7.708, 24.07], [9.998, 2.308, 19.797], [6.1, 7.545, 20.141], [5.912, 4.092, 17.977], [1.851, 0.21, 18.248], [7.733, 0.457, 21.346], [7.97, 3.564, 15.494], [10.456, 8.961, 15.704], [8.157, 2.413, 17.714], [3.368, 2.976, 17.49], [6.531, 0.637, 15.669], [0.621, 6.973, 14.158], [2.134, 4.229, 21.745], [2.08, 2.579, 19.832], [9.367, 8.072, 17.826], [5.056, 9.455, 20.069], [6.007, 2.783, 13.968], [6.375, 7.838, 18.229], [9.159, 5.631, 17.096], [2.776, 7.787, 18.184], [1.688, 2.647, 13.088], [2.574, 7.848, 20.951], [1.507, 0.253, 15.787], [10.007, 1.873, 14.988], [6.843, 5.941, 16.162], [6.775, 0.43, 12.582], [6.824, 7.528, 11.834], [4.458, 10.411, 14.067], [8.656, 10.141, 14.329]]}, "run_times": ["melt and quench of 2 cells with the learned potential PET-MAD, 64 runs (168 atoms): 2,013 to 5,289 s each on 4 vCPUs (AMD EPYC, Intel Xeon).", "r²SCAN relaxation, 127 runs (168 atoms): 137 to 1,746 s each on 16 vCPUs (AMD EPYC, Intel Xeon).", "HSE06 single point, 4 runs (168 atoms): 495 to 1,125 s each on 16 vCPUs (AMD EPYC, Intel Xeon).", "r²SCAN relaxation (168 atoms): 643 s on 16 vCPUs (AMD EPYC)."]}